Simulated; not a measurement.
{"formula": "ZrSnTe", "space_group": "P4/nmm", "property": "dilute substitutional solute", "of": {"solute": "Mn"}, "method": {"name": "r²SCAN supercell, relaxed in a fixed cell and corrected for its strain", "program": "dft", "known_error": "In pure non-magnetic metals, plain r²SCAN missed 22 measured heats of solution by 0.13 eV on average and up to 0.5, 32 changes of volume by 0.6 Å³ and up to 3.8, with transition metals' the worst, and 18 bindings with a vacancy by 0.07 eV and up to 0.2, and all three heats at saturation were 0.3 to 0.7 eV too high; no compound was checked."}, "notes": ["One atom of Mn took the place of one of Sn or Zr or Te in a supercell of 48 atoms that repeats every 11.6 Å, and the atoms were relaxed in the fixed cell. Each of three unlike sites was calculated.", "The values leave out spin–orbit coupling."], "values": {"replaces": "Sn", "heat_of_solution_from_its_element_eV": 0.39, "chemical_potential_of_the_replaced_atom_for_that_heat_from_its_element_eV": -0.2, "heat_of_solution_at_saturation_eV": 0.47, "change_of_volume_Å3_per_solute_atom": -7.9, "solute_moment_μB": 4.1}, "structure": {"origin_choice": 2, "cell": {"a": 4.095, "c": 8.785}, "sites": [["Zr", "2c", 0.25, 0.25, 0.2635], ["Sn", "2a", 0.75, 0.25, 0], ["Te", "2c", 0.25, 0.25, 0.6198]], "relaxed_in": "r²SCAN", "starting_structure": "a calculated one from the Materials Project"}, "ground_state": {"method": "r²SCAN", "program": "dft", "energy_above_hull_meV_per_atom": 0, "magnetic_order": "none"}, "notes_on_the_results": {"notes": ["Its heat of solution on Sn is 0.39 eV, counted from antiferromagnetic δ-Mn (space group Im-3m, lower in r²SCAN than its usual form). That is for the growth of the host that favours the solute most, with a chemical potential, counted from the element at 0 K, of −0.20 eV for Sn, in equilibrium with solid Zr₅Sn₄ from the Materials Project and solid Zr₃Te₄ (structure by analogy). The heat would be 0.49 eV on Zr and 1.99 eV on Te, in the growth that favours each. So those differences needn't be site preferences. The Mn prefers the site of Sn to that of Zr by 0.58 eV where the host is grown poorest in Sn, the site of Zr to that of Sn by 0.10 eV where it is poorest in Zr, and the site of Sn to that of Zr by 0.42 eV where it is poorest in Te. At saturation the heat on Sn is 0.47 eV, with chemical potentials, counted from the elements at 0 K, of −0.08 eV for Mn and −0.20 eV for Sn, in equilibrium with solid MnTe from our own calculations, solid Zr₅Sn₄ from the Materials Project and solid Zr₃Te₄ (structure by analogy). That heat depends on how stable solid MnTe and solid Zr₃Te₄ really are, for which only a predicted structure was used. The higher the heat at saturation, the less dissolves.", "With the Mn on Sn, relaxing moves the nearest atoms: 4 Sn by 0.13 Å inwards; 4 Zr by 0.04 Å outwards. The Mn stays on the site, and as nearest neighbours has 4 Sn at 2.77 Å and 4 Zr at 3.13 Å. By the cell's stress and the host's bulk modulus, each atom of Mn would shrink the crystal by 7.9 Å³, or 32% of a mean atom's volume. The Mn has a moment of 4.09 μB. A real solute's may fluctuate or be screened, which this calculation can't show, and its size and heat depend on it. The cell has a net moment of 4.13 μB, along the solute's.", "On Zr the Mn would change the volume by +0.2 Å³, has a moment of 4.36 μB, and has 4 Sn at 3.05 Å and 5 Te at 3.11 Å. On Te it would change the volume by −4.3 Å³, has a moment of 4.21 μB, and has 5 Zr at 2.98 to 3.18 Å and 4 Te at 3.31 Å.", "No site between the atoms was calculated. Each cell was relaxed again after the Mn had been pushed 0.3 Å off its place, so that no symmetry could hold it. That gained no more than 0.02 eV. A lower form may still have been missed. Zero-point motion and the entropy of vibrations are left out."]}, "run_times": {"this_property": ["Choice of a supercell: 4 s on 16 vCPUs (AMD EPYC).", "r²SCAN single point, 3 runs (6 atoms, 1,000 k-points): 17 to 19 s each on 4 vCPUs (AMD EPYC), summing to 54 s.", "r²SCAN single point, 6 runs (48 atoms, spin-polarised): from 35 s (16 k-points) to 3.1 min (5×5×5 k-mesh) on 16 vCPUs (AMD EPYC), summing to 10 min.", "r²SCAN relaxation in a fixed cell, 12 runs (48 atoms, 16 k-points): from 22 s (4 steps) to 3.2 min (spin-polarised, 7 steps) on 16 vCPUs (AMD EPYC), summing to 15 min.", "Together these used 7.0 vCPU-hours.", "Its runs, timed or not, include those on the perfect crystal, but not any shared ones behind its elements' energies and its competing phases."]}}